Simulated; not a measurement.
{"formula": "Sr5Ag4In", "space_group": "P4/mmm", "property": "optical response and colour of a metal", "method": {"name": "r²SCAN", "program": "dft", "known_error": "In our tests on 21 metals, its reflectance near 633 nm missed the measured one by 4 percentage points in the median, but by 19 to 28 in copper, TiN and AuAl₂, and in an earlier test by 38 in VN."}, "notes": ["The spectrum is that of independent particles, without local fields or spin–orbit coupling. The free electrons' damping isn't calculated, but taken as 0.1 eV. The transitions between bands are smeared by 0.1 eV, and their lifetimes, which would smooth peaks and dips, are left out.", "A reflectance is a flat surface's at normal incidence, and the colour is that of its mirror reflection in daylight. They and ε are means over polarisations. The film is free-standing and has that mean ε, and the sunlight is AM1.5G. The sphere is far smaller than the wavelength, and a value for a range is a mean over photon energy. The dip is the lowest clear local minimum from 390 to 750 nm, and its place is only rough.", "r²SCAN puts the filled d bands of Ag too high, so any transitions from them begin too low, in a true metal by some tenths of an eV.", "The lowest plasmon is taken as the first energy at which ε₁ rises through zero with an ε₂ under 2, or under 5 if that zero is sharp. The strongest peak of energy loss can lie far higher."], "structure": {"cell": {"a": 3.916, "c": 19.826}, "sites": [["Sr", "1a", 0, 0, 0], ["Sr", "2g", 0, 0, 0.1951], ["Sr", "2g", 0, 0, 0.3925], ["Ag", "2h", 0.5, 0.5, 0.0967], ["Ag", "2h", 0.5, 0.5, 0.2935], ["In", "1d", 0.5, 0.5, 0.5]], "relaxed_in": "r²SCAN", "starting_structure": "a calculated one from the Alexandria database"}, "values": {"unscreened_plasma_energy_of_free_electrons_eV": 4.54, "least_unscreened_plasma_energy_over_polarisations_eV": 3.6, "polarisation_of_plasmon_and_onset": "across c", "lowest_plasmon_eV": 7.1, "interband_onset_eV": null, "reflectance_percent": {"450 nm": 50, "550 nm": 44, "633 nm": 44, "650 nm": 44}, "permittivity_at_633_nm": {"ε1": -1.2, "ε2": 7.8}, "dip_in_reflectance": {"wavelength_nm": 560, "reflectance_percent": 43}, "interband_ε2": {"0.5 eV": 44, "0.75 eV": 25, "1 eV": 13, "1.25 eV": 8.2, "1.5 eV": 5.9, "2 eV": 8.0, "3 eV": 6.9, "5 eV": 4.0}, "plasmonic_quality_−ε1/ε2_at_633_nm": 0.15, "colour_CIELAB": {"L*": 73, "a*": 1, "b*": -6, "C*": 6}, "sunlight_absorbed_by_an_opaque_piece_percent": 37, "daylight_through_a_10_nm_film_percent": 43, "width_of_hyperbolic_range_eV": 0.0, "absorption_of_a_small_sphere_in_water_um2_per_um3": {"400 to 700 nm": 32, "700 to 1350 nm": 11}, "mean_interband_ε2_from_800_to_2500_nm": 17}, "ground_state": {"method": "r²SCAN", "program": "dft", "energy_above_hull_meV_per_atom": 53, "magnetic_order": "none"}, "notes_on_the_results": {"notes": ["The free electrons' plasma energy is 4.54 eV (4.9 across c and 3.6 along c). The plasmon is given for light polarised across c, where the crystal conducts best. That polarisation's ε₁ first rises through zero at 1.88 eV, but with an ε₂ of 6.9 that is too damped to count as a plasmon. The lowest zero that is sharp, or has little loss, is the plasmon at 7.10 eV. By axis, the lowest plasmons are: 7.10 eV (a zero at 1.88 eV is too damped) across c and 7.13 eV (a zero at 4.40 eV is too damped) along c.", "Up to 8 eV, the mean ε₂ of the transitions between bands has local peaks of 9.9 at 2.4 eV and 3.9 at 5.0 eV. For light polarised across c, the ε₂ of the transitions between bands is already over 1 at 0.3 eV, the lowest energy that is looked at, so no onset is given. A clear window, in which it stays under 1 just above the plasmon, is looked for only where the plasmon lies under 5 eV.", "At 633 nm, by axis, ε is 0.50 + 8.5i across c and −4.4 + 6.3i along c. Depending on the polarisation, it reflects 38% across c and 55% along c, a contrast of 16 points by the unrounded values.", "Between 0.5 and 5 eV, a small sphere of it in water absorbs with its most prominent peak at 3.69 eV, where its cross-section for each volume is 107 μm² per μm³ and ε is −2.3 + 3.1i for the polarisation that absorbs most. The sphere's plasmon needs ε₁ near −3.5 and a small ε₂.", "From 1.88 eV to 2.03 eV, ε₁ is negative for one polarisation and positive for another, and that is the widest of several such stretches. But to count as hyperbolic it has to be larger in size than ε₂ in both, and no such range is 0.05 eV wide. Within that stretch it comes nearest at 1.96 eV, where ε is 0.50 + 8.5i across c and −4.4 + 6.3i along c."]}, "run_times": {"this_property": ["r²SCAN single point with independent-particle optics (10 atoms, 256 k-points, 128-point k-mesh for the optics, 180 bands, k·p interpolation between the k-points): 2.9 min on 4 vCPUs (AMD EPYC)."]}}